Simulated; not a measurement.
{"material": "amorphous Ge₂₉Sb₁₉Si₁₃Se₃₉", "family": "selector and phase-change alloys", "design": {"base": "Se", "second": "Si", "second_percent": 13, "third": "Ge", "third_percent": 29, "fourth": "Sb", "fourth_percent": 19}, "nominal_atomic_percent": {"Ge": 29.0, "Sb": 19.0, "Se": 39.0, "Si": 13.0}, "method": "One cell of this glass, which learned potentials quenched from the melt and DFT then relaxed. One cell's values scatter about the glass's. The melts were cooled under a load, which was chosen to bring six trial glasses near their measured densities. So fast a quench leaves more disorder than a real glass has, and the composition may really crystallise or unmix. VASP then calculated the cells in r²SCAN+rVV10 at one k-point, without spin. A cell counts as relaxed if no force is over 0.15 eV/Å. A learned potential proposes how the ions follow a strain or a field, and directions in which it slides are pinned. That can leave one cell's modulus a fifth too high. The moduli are Voigt's averages, an upper bound. Neighbours are counted within 0.4 Å of the sum of their covalent radii but not across four-membered rings, and their means are over the atoms. The mean bond length averages each kind of bond's median. The formation energy is from the elements' crystals and molecules, whose runs had their own cutoff and k-meshes, with no correction. The electrons' responses are plain r²SCAN's. The spectrum is of independent electrons on a finer mesh, with the empty bands raised by HSE06's shift. Tauc's line is fitted where α is 100,000 to 400,000 per cm. The index is at 1550 nm, from that spectrum alone. The index leaves out the defects' absorption, below the Tauc gap or under 0.25 eV in r²SCAN. A nearly gapless cell's index can be a fifth from the others'.", "check_against_measurements": {"summary": "Against measurements on chalcogenide films and glasses, this method's mean error, and its root-mean-square error in a change, were: density 3% low and 4% (32 cases, and 1 with no value); Young's modulus 14% low and 20% (32 cases); index 7% high and 11% (18 cases); dielectric constant κ 4% high and 24% (8 cases, and 2 with no value); Tauc gap 22% low and 29% (27 cases). Over amorphous materials of all sorts, they were 1% high and 2% for 50 bond lengths, and 1% high and 13% for 53 coordination numbers. Between like materials the Tauc gap did no better than predicting no change. There were too few cases to judge dielectric constant κ. No formation energy or thermal conductivity was compared.", "properties": {"density": {"bar": "met", "least_change_taken_as_resolved": "10%"}, "Young's modulus": {"bar": "missed, with an error in a change of 20%, against a bar of 13% and 44% for predicting no change", "least_change_taken_as_resolved": "22%"}, "refractive index": {"bar": "missed, with an error in a change of 11%, against a bar of 3.5% and 22% for predicting no change", "least_change_taken_as_resolved": "13%"}, "mean bond length": {"bar": "missed, with an error in a change of 2.7% among films, against a bar of 2% and 22% for predicting no change", "least_change_taken_as_resolved": "4%"}, "mean coordination number": {"bar": "missed, with an error in a change of 13% (15% among films), against a bar of 10% and 69% for predicting no change", "least_change_taken_as_resolved": "17%"}}, "failed": {"Tauc gap, between like materials": "an error in a change of 29%, against a bar of 9% and 24% for predicting no change"}}, "atoms_in_the_cell": {"Ge": 30, "Sb": 20, "Se": 40, "Si": 13}, "density_g_per_cm3": 4.619, "youngs_modulus_gpa": 29.368, "mean_coordination": 3.049, "mean_bond_length_angstrom": 2.504, "formation_energy_ev_per_atom": -0.099, "bulk_modulus_gpa": 22.382, "shear_modulus_gpa": 11.46, "failures": [], "structure_from_the_learned_potential": {"cubic_cell_side_angstrom": 14.262, "positions_angstrom": {"Ge": [[11.717, 7.618, 6.125], [0.756, 2.919, 8.927], [13.616, 13.839, 10.859], [0.839, 9.758, 6.036], [11.158, 11.671, 12.328], [2.594, 1.029, 12.335], [5.964, 11.949, 4.318], [5.124, 7.65, 0.691], [4.678, 11.722, 6.45], [8.706, 8.248, 8.386], [14.196, 11.976, 5.543], [7.387, 4.977, 6.211], [9.279, 11.111, 13.919], [1.268, 13.055, 3.735], [5.383, 14.031, 3.221], [2.23, 9.247, 2.606], [4.513, 3.992, 13.97], [11.745, 4.876, 13.877], [5.342, 1.414, 11.686], [11.487, 0.251, 9.806], [0.499, 1.754, 11.134], [14.022, 1.275, 7.468], [2.621, 8.018, 0.517], [12.91, 6.702, 0.672], [0.326, 8.638, 3.958], [4.855, 3.448, 10.288], [6.236, 2.023, 3.717], [2.514, 6.544, 6.274], [3.184, 0.431, 4.183], [11.944, 8.642, 13.761]], "Sb": [[3.772, 0.029, 6.767], [9.675, 5.711, 10.928], [1.156, 13.292, 7.459], [1.962, 6.105, 8.852], [3.729, 3.069, 3.64], [1.159, 5.741, 0.695], [3.152, 4.857, 11.825], [9.274, 8.427, 14.161], [3.451, 9.115, 6.591], [0.45, 11.672, 9.749], [3.233, 1.906, 0.694], [12.162, 9.446, 11.208], [3.367, 2.861, 8.114], [6.982, 4.981, 9.401], [4.322, 4.647, 6.069], [4.319, 8.3, 3.951], [9.339, 8.556, 11.255], [5.27, 14.139, 0.516], [13.543, 5.194, 8.564], [5.808, 10.185, 2.312]], "Se": [[13.526, 13.942, 2.518], [6.507, 11.787, 8.045], [12.851, 10.339, 0.943], [5.471, 7.093, 9.274], [8.095, 9.042, 2.918], [0.952, 4.777, 3.102], [8.326, 12.16, 5.012], [2.159, 13.04, 13.129], [4.264, 10.73, 10.872], [4.902, 5.38, 1.576], [9.875, 12.804, 10.507], [3.475, 14.235, 10.058], [12.466, 2.633, 14.242], [10.425, 6.553, 8.004], [1.532, 8.584, 9.536], [12.966, 5.145, 11.76], [12.756, 13.287, 13.022], [10.963, 2.378, 10.719], [7.248, 0.663, 10.286], [13.416, 8.848, 7.515], [7.786, 2.885, 2.111], [9.967, 10.355, 7.788], [1.537, 9.202, 13.009], [11.278, 10.437, 4.324], [13.147, 5.423, 5.871], [11.6, 7.077, 2.638], [6.213, 7.411, 12.779], [10.906, 2.064, 3.363], [10.683, 2.984, 7.217], [0.036, 1.949, 5.214], [7.327, 11.907, 12.707], [9.438, 5.128, 13.559], [9.18, 0.813, 13.627], [11.439, 13.681, 5.821], [6.668, 3.277, 13.046], [9.371, 12.481, 1.653], [9.366, 5.155, 4.551], [7.276, 8.551, 6.227], [7.572, 2.334, 5.793], [2.433, 11.615, 2.154]], "Si": [[2.986, 8.859, 11.27], [4.495, 7.046, 11.363], [8.288, 13.818, 11.922], [0.663, 6.383, 4.712], [12.576, 0.755, 4.277], [12.837, 2.858, 11.998], [7.214, 1.618, 0.314], [11.654, 0.912, 7.504], [12.524, 9.155, 2.875], [9.774, 3.049, 5.108], [2.646, 12.341, 11.023], [7.979, 10.604, 6.804], [9.311, 10.898, 3.271]]}}, "structure_relaxed_by_dft": {"cubic_cell_side_angstrom": 14.302, "positions_angstrom": {"Ge": [[11.683, 7.829, 6.208], [0.737, 3.015, 9.017], [13.558, 13.837, 10.896], [0.951, 9.775, 6.021], [11.115, 11.726, 12.365], [2.261, 0.808, 12.524], [5.974, 11.961, 4.271], [5.277, 7.618, 0.595], [4.74, 11.66, 6.44], [8.494, 8.369, 8.372], [14.253, 11.976, 5.595], [7.293, 4.941, 6.211], [9.223, 11.112, 13.914], [1.279, 13.108, 3.797], [5.348, 14.066, 3.195], [2.311, 9.247, 2.618], [4.513, 3.999, 13.937], [11.87, 4.974, 13.904], [5.543, 1.536, 11.765], [11.493, 0.265, 9.827], [0.384, 1.691, 11.173], [14.092, 1.311, 7.566], [2.754, 8.091, 0.502], [13.093, 6.771, 0.671], [0.375, 8.622, 3.965], [4.956, 3.5, 10.273], [6.285, 1.979, 3.749], [2.474, 6.453, 6.337], [3.183, 0.448, 4.244], [12.053, 8.673, 13.793]], "Sb": [[3.829, 14.203, 6.781], [9.828, 5.853, 10.73], [1.165, 13.315, 7.524], [1.788, 6.099, 8.907], [3.791, 3.049, 3.701], [1.324, 5.808, 0.734], [3.171, 4.834, 11.766], [9.356, 8.351, 14.067], [3.556, 9.009, 6.583], [0.414, 11.7, 9.809], [3.208, 1.845, 0.547], [12.245, 9.534, 11.272], [3.358, 2.673, 8.289], [7.111, 5.046, 9.316], [4.233, 4.453, 6.185], [4.413, 8.214, 3.926], [9.441, 8.675, 11.205], [5.29, 14.193, 0.468], [13.385, 5.25, 8.527], [5.944, 10.122, 2.335]], "Se": [[13.598, 14.058, 2.547], [6.597, 12.019, 8.001], [12.958, 10.391, 0.954], [5.423, 7.041, 9.148], [8.281, 9.035, 2.901], [0.841, 4.758, 3.069], [8.36, 12.258, 4.932], [1.852, 12.858, 13.367], [4.22, 10.729, 11.097], [4.681, 5.376, 1.547], [9.869, 12.828, 10.485], [3.451, 14.232, 10.551], [12.487, 2.69, 0.031], [10.277, 6.647, 7.984], [1.602, 8.643, 9.479], [13.176, 5.104, 11.804], [12.632, 13.397, 13.061], [10.987, 2.407, 10.764], [7.323, 0.765, 10.263], [13.451, 9.021, 7.502], [7.841, 2.856, 2.138], [9.968, 10.371, 7.734], [1.462, 8.983, 12.971], [11.409, 10.572, 4.301], [13.048, 5.52, 5.846], [11.659, 7.147, 2.579], [6.304, 7.23, 12.679], [10.963, 2.106, 3.413], [10.711, 3.011, 7.271], [0.06, 2.001, 5.299], [7.294, 11.985, 12.675], [9.583, 5.275, 13.558], [9.193, 0.812, 13.625], [11.474, 13.789, 5.849], [6.764, 3.406, 13.157], [9.391, 12.502, 1.597], [9.322, 5.17, 4.627], [7.084, 8.783, 6.194], [7.605, 2.303, 5.86], [2.703, 11.635, 2.438]], "Si": [[2.998, 8.784, 11.285], [4.546, 6.997, 11.294], [8.298, 13.881, 11.897], [0.627, 6.336, 4.724], [12.657, 0.819, 4.318], [12.842, 2.848, 12.087], [7.242, 1.655, 0.304], [11.713, 0.961, 7.537], [12.615, 9.207, 2.88], [9.786, 3.058, 5.153], [2.534, 12.257, 11.28], [7.999, 10.759, 6.757], [9.397, 10.944, 3.252]]}}, "run_times": ["melt and quench on a learned NEP in LAMMPS, and an anneal on PET-MAD-S 1.6, 6 runs (97 to 103 atoms): 2,066 to 2,221 s each on 4 vCPUs (AMD EPYC).", "r²SCAN+rVV10 relaxation in VASP, 6 runs (97 to 103 atoms): 276 to 617 s each on 16 vCPUs (AMD EPYC, Intel Xeon).", "r²SCAN response to a field in VASP, 3 runs (97 to 103 atoms): 1,224 to 2,719 s each on 16 vCPUs (AMD EPYC, Intel Xeon).", "r²SCAN+rVV10 force constants in VASP, 3 runs (97 to 103 atoms): 517 to 951 s each on 16 vCPUs (AMD EPYC).", "r²SCAN+rVV10 elastic constants in VASP, 6 runs (97 to 103 atoms): 621 to 964 s each on 16 vCPUs (AMD EPYC, Intel Xeon).", "HSE06 levels in VASP, 4 runs (97 to 103 atoms): 134 to 222 s each on 16 vCPUs (AMD EPYC, Intel Xeon).", "r²SCAN optical spectrum in VASP, 4 runs (97 to 103 atoms): 365 to 578 s each on 16 vCPUs (AMD EPYC, Intel Xeon).", "r²SCAN response to a field in VASP, with no result: 87 s on 16 vCPUs (Intel Xeon)."]}